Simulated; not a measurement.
{"material": "amorphous SiO₂/largely crystalline HfO₂ with an oxide layer of 75% Zr and 25% Mg", "family": "dipole layers between amorphous silica and largely crystalline hafnia", "design": {"dopant": "Mg", "codopant": "Zr", "share": 75}, "added_cations_1e14_per_cm2": {"Mg": 1.81, "Zr": 5.44}, "method": "Learned potentials made this structure. NEP89 quenched the two films, and PET-MAD relaxed them, and then, with every mass set to 25 u, melted the middle of the stack at 5000 K, held it at 3200 K for 4.5 ps, cooled it to 1400 K in 9 ps and then to 100 K, and relaxed it. r²SCAN at 500 eV (PAW, Γ point, dipole correction) then relaxed it for up to 12 steps, towards 0.12 eV/Å. Atoms tagged 0 stayed where the potentials put them, and those tagged 2 moved as one body. The undoped stacks' and crystalline oxides' values were calculated beforehand in the DFT code, with the same PAW files. A threshold shift is the vacuum step of a blank, which is the same stack with a layer of HfO₂, less this stack's.", "check_against_measurements": "This method missed its check: for six elements, differences between mean shifts were 0.32 V off, where 0.25 was allowed and predicting no change gives 0.44. That supports a large change's direction, and not its size. The other quantities are unchecked. No measured shift was compared for Zr.", "limits": "There is no silicon channel, gate metal or fixed charge, and the layer was put at the interface by hand. The potentials have no explicit long-range electrostatics. PET-MAD's energies favour large dipoles more than r²SCAN's do, so it probably exaggerates differences between layers. The slab's free faces can set its gap. The melt's height is fixed by an assumed volume for each oxide, which the added thickness mostly repeats.", "note": "This is one small glass. Its step scatters from glass to glass by 0.6 to 1.2 V, depending on the layer, so only the mean of many is a prediction. A state's shares are as the DFT code divides it among the atoms, and another division would give other shares.", "zero_of_the_shifts": "The blank only adds HfO₂ to HfO₂, which should shift nothing, yet its vacuum step lies 0.26 ± 0.05 V from that of the stack with no layer, for an unknown cause. So the zero of these shifts is unsure by about that much, and those from the blank were mostly more negative than the measured ones. This layer's mean shift is negative from the blank and positive from the stack with no layer, so the calculation doesn't show which way it moves a threshold.", "threshold_shift_of_all_cells_V": {"mean": -0.092, "standard_error": 0.061, "cells": 128, "mean_from_the_stack_with_no_layer": 0.173}, "r2SCAN": {"vacuum_step_hafnia_less_silica_eV": -0.102, "slab_gap_eV": 3.405, "highest_filled_state_shares": {"Si": 0.0, "O": 0.96, "Hf": 0.04, "Zr": 0.0, "Mg": 0.0}, "lowest_empty_state_shares": {"Si": 0.01, "O": 0.35, "Hf": 0.18, "Zr": 0.46, "Mg": 0.01}, "threshold_shift_V": -1.676, "largest_force_left_eV_per_angstrom": 0.088, "dopants": {"Mg": {"effective_coordination_number": 4.37, "oxygen_bond_angstrom": 2.004, "share_of_its_oxygens_on_Si": 0.25, "share_of_its_oxygens_on_Hf": 0.75}, "Zr": {"effective_coordination_number": 5.4, "oxygen_bond_angstrom": 2.087, "share_of_its_oxygens_on_Si": 0.31, "share_of_its_oxygens_on_Hf": 0.62}}, "Si_O_Si_bridges": 42, "oxygens_on_one_Si": 12, "O_O_bonds": 0}, "structure_from_the_learned_potentials": {"cell_angstrom": [10.5, 10.5, 29.0], "elements": "Si O O Si O O O O O O O O O O Si O O O O Si O Si O Si O O O Si O O Si O Si Si O O O O O Si O O Si Si Si Si Si O O O O O O Si Si O O O Si Si Si Si O O O O O O Si Si O O O O O Hf O O Hf Hf O O O Hf Hf O Hf O Hf O O Hf O O O O O O O O O O Hf Hf O Hf O Hf Hf Hf O O Hf O O O O O O O O Hf O O O O O O Hf O O Hf O Hf Hf O Hf O Hf Hf Hf O O O Zr O O Zr O Zr Zr O O O Mg O Mg O O O O O Zr Zr O O", "tags": "0110000011001011011111110101001001100110111010111110011011000011000001101222211212122212221112222212212111211111211122111211212112221111222121221111111111111111111111", "positions_angstrom": [[5.218, 5.362, 8.016], [1.472, 5.996, 11.379], [8.349, 3.568, 9.456], [4.324, 3.213, 6.127], [1.137, 1.319, 5.943], [6.629, 0.207, 6.145], [0.399, 10.289, 8.097], [4.559, 6.758, 7.457], [0.52, 4.105, 9.539], [4.56, 2.187, 12.291], [2.836, 3.386, 5.485], [2.194, 7.564, 6.673], [0.542, 8.102, 10.158], [7.838, 1.337, 8.262], [1.629, 2.926, 9.426], [9.483, 5.963, 10.01], [4.456, 1.588, 6.256], [8.989, 9.507, 9.526], [5.768, 7.361, 11.793], [0.576, 1.298, 11.786], [5.482, 5.552, 9.633], [4.385, 9.897, 9.424], [3.78, 0.593, 10.325], [4.355, 2.103, 10.649], [0.028, 6.51, 5.524], [10.098, 10.48, 11.744], [10.154, 7.907, 7.678], [0.087, 6.717, 10.923], [5.563, 3.87, 5.251], [4.366, 4.037, 7.549], [8.227, 5.905, 12.819], [4.326, 9.26, 6.304], [7.028, 4.199, 5.953], [9.551, 4.635, 9.089], [9.617, 6.815, 12.296], [3.38, 8.829, 8.669], [7.637, 2.713, 6.161], [5.58, 9.19, 10.208], [5.367, 9.754, 17.833], [1.472, 2.885, 6.221], [4.15, 5.465, 11.884], [7.77, 9.206, 11.745], [6.177, 8.894, 11.666], [0.607, 7.782, 6.355], [2.624, 5.55, 12.5], [0.201, 0.11, 6.476], [8.71, 10.237, 10.933], [7.085, 5.26, 11.799], [3.134, 3.078, 10.099], [10.323, 2.402, 12.719], [5.562, 9.84, 12.795], [1.792, 2.91, 7.813], [9.182, 0.542, 6.164], [5.609, 5.861, 11.244], [7.457, 2.181, 9.598], [9.522, 5.233, 7.574], [5.847, 2.436, 9.952], [3.562, 6.092, 17.379], [10.381, 8.952, 8.91], [7.81, 1.194, 6.661], [5.103, 0.162, 6.697], [3.623, 8.076, 7.243], [0.888, 1.723, 10.241], [7.966, 1.186, 10.794], [5.194, 0.178, 8.305], [0.514, 9.245, 5.64], [6.644, 5.122, 7.248], [0.252, 3.848, 5.748], [9.777, 5.136, 5.987], [7.972, 0.855, 16.182], [4.842, 8.276, 15.658], [8.309, 4.967, 5.265], [0.119, 9.862, 20.025], [5.461, 8.538, 21.924], [5.462, 5.819, 21.74], [1.964, 7.074, 23.322], [1.963, 5.82, 21.74], [3.275, 9.748, 19.947], [7.182, 8.894, 18.308], [5.459, 1.818, 23.313], [7.794, 7.882, 16.54], [3.709, 0.525, 23.678], [0.867, 6.497, 15.973], [7.21, 9.656, 22.21], [0.211, 4.411, 22.228], [1.958, 3.293, 21.931], [4.152, 8.386, 18.878], [7.208, 2.966, 23.748], [8.958, 1.818, 23.316], [8.961, 3.297, 21.935], [8.25, 2.459, 19.168], [4.495, 4.584, 16.518], [7.513, 9.914, 19.994], [7.21, 8.22, 23.744], [1.954, 0.57, 21.727], [8.965, 5.824, 21.746], [8.958, 0.571, 21.727], [1.963, 8.54, 21.924], [8.861, 7.81, 18.85], [0.208, 2.965, 23.749], [5.459, 0.567, 21.726], [2.456, 9.22, 15.084], [3.711, 4.408, 22.22], [1.631, 10.207, 18.753], [0.208, 4.717, 20.163], [5.289, 5.532, 19.683], [3.712, 8.222, 23.743], [2.031, 5.476, 19.542], [2.986, 7.226, 15.626], [9.224, 5.998, 19.649], [6.624, 0.274, 15.47], [3.681, 4.381, 20.124], [5.462, 7.072, 23.323], [5.963, 7.321, 18.858], [3.586, 6.833, 19.929], [0.471, 1.38, 18.432], [7.208, 0.524, 23.683], [3.714, 5.777, 23.695], [2.862, 0.806, 17.398], [3.197, 3.295, 15.749], [0.391, 9.471, 17.126], [3.712, 9.657, 22.206], [7.324, 5.002, 19.889], [8.999, 5.192, 17.77], [7.212, 5.777, 23.7], [2.822, 8.67, 17.49], [8.962, 8.543, 21.932], [9.307, 0.761, 15.217], [9.063, 0.724, 19.569], [5.461, 3.292, 21.929], [0.219, 5.778, 23.703], [1.958, 1.818, 23.315], [6.549, 5.108, 16.268], [7.525, 3.801, 17.921], [6.379, 6.902, 15.417], [1.814, 4.101, 18.026], [0.213, 9.658, 22.208], [0.206, 0.524, 23.683], [8.964, 7.075, 23.328], [0.586, 10.029, 15.201], [7.21, 4.411, 22.225], [1.462, 1.39, 15.092], [3.709, 2.966, 23.744], [0.216, 8.221, 23.742], [2.811, 2.287, 13.798], [7.486, 2.306, 13.63], [1.95, 0.96, 12.542], [1.572, 2.422, 16.957], [8.281, 0.075, 17.598], [4.133, 10.164, 16.196], [9.92, 7.704, 16.976], [5.497, 4.01, 18.246], [2.313, 4.064, 13.047], [7.446, 6.908, 13.804], [0.235, 6.701, 14.066], [0.023, 3.409, 15.945], [0.338, 4.97, 17.07], [10.064, 8.372, 14.89], [4.293, 1.13, 14.749], [2.256, 6.634, 13.695], [7.813, 2.473, 16.397], [0.565, 6.649, 18.553], [5.968, 1.09, 13.612], [9.29, 2.88, 14.327], [9.073, 4.862, 13.743], [4.488, 5.909, 14.977]]}, "structure_after_r2SCAN": {"cell_angstrom": [10.5, 10.5, 29.0], "elements": "Si O O Si O O O O O O O O O O Si O O O O Si O Si O Si O O O Si O O Si O Si Si O O O O O Si O O Si Si Si Si Si O O O O O O Si Si O O O Si Si Si Si O O O O O O Si Si O O O O O Hf O O Hf Hf O O O Hf Hf O Hf O Hf O O Hf O O O O O O O O O O Hf Hf O Hf O Hf Hf Hf O O Hf O O O O O O O O Hf O O O O O O Hf O O Hf O Hf Hf O Hf O Hf Hf Hf O O O Zr O O Zr O Zr Zr O O O Mg O Mg O O O O O Zr Zr O O", "tags": "0110000011001011011111110101001001100110111010111110011011000011000001101222211212122212221112222212212111211111211122111211212112221111222121221111111111111111111111", "positions_angstrom": [[5.218, 5.362, 8.016], [1.431, 5.992, 11.294], [8.305, 3.568, 9.46], [4.324, 3.213, 6.127], [1.137, 1.319, 5.943], [6.629, 0.207, 6.145], [0.399, 10.289, 8.097], [4.559, 6.758, 7.457], [0.469, 4.076, 9.534], [4.5, 2.249, 12.234], [2.836, 3.386, 5.485], [2.194, 7.564, 6.673], [0.554, 8.121, 10.142], [7.838, 1.337, 8.262], [1.588, 2.912, 9.417], [9.453, 5.976, 9.974], [4.456, 1.588, 6.256], [8.972, 9.491, 9.502], [5.602, 7.403, 11.819], [0.505, 1.303, 11.746], [5.45, 5.575, 9.622], [4.378, 9.901, 9.42], [3.762, 0.601, 10.304], [4.318, 2.122, 10.611], [0.028, 6.51, 5.524], [10.028, 10.479, 11.726], [10.154, 7.907, 7.678], [0.058, 6.737, 10.876], [5.563, 3.87, 5.251], [4.366, 4.037, 7.549], [8.184, 6.01, 12.756], [4.326, 9.26, 6.304], [7.028, 4.199, 5.953], [9.513, 4.626, 9.088], [9.58, 6.9, 12.218], [3.38, 8.829, 8.669], [7.637, 2.713, 6.161], [5.576, 9.188, 10.181], [5.269, 9.953, 17.717], [1.472, 2.885, 6.221], [4.081, 5.457, 11.833], [7.729, 9.139, 11.697], [6.124, 8.905, 11.661], [0.607, 7.782, 6.355], [2.558, 5.579, 12.446], [0.201, 0.11, 6.476], [8.651, 10.203, 10.911], [7.034, 5.358, 11.754], [3.089, 3.082, 10.072], [10.238, 2.451, 12.598], [5.546, 9.92, 12.744], [1.792, 2.91, 7.813], [9.182, 0.542, 6.164], [5.534, 5.905, 11.232], [7.418, 2.174, 9.591], [9.522, 5.233, 7.574], [5.808, 2.447, 9.906], [3.417, 6.147, 17.202], [10.381, 8.952, 8.91], [7.81, 1.194, 6.661], [5.103, 0.162, 6.697], [3.623, 8.076, 7.243], [0.857, 1.684, 10.196], [7.879, 1.141, 10.776], [5.194, 0.178, 8.305], [0.514, 9.245, 5.64], [6.644, 5.122, 7.248], [0.252, 3.848, 5.748], [9.777, 5.136, 5.987], [7.911, 1.011, 16.073], [4.743, 8.396, 15.584], [8.309, 4.967, 5.265], [-0.023, 10.035, 19.888], [5.307, 8.767, 21.783], [5.308, 6.048, 21.598], [1.81, 7.302, 23.18], [1.809, 6.049, 21.598], [3.134, 9.985, 19.85], [7.086, 9.062, 18.175], [5.305, 2.047, 23.172], [7.685, 8.04, 16.412], [3.555, 0.754, 23.536], [0.777, 6.638, 15.868], [7.056, 9.885, 22.069], [0.057, 4.64, 22.086], [1.804, 3.522, 21.79], [4.078, 8.642, 18.844], [7.053, 3.194, 23.606], [8.804, 2.047, 23.174], [8.806, 3.525, 21.793], [8.152, 2.645, 19.023], [4.418, 4.698, 16.352], [7.362, 10.101, 19.854], [7.056, 8.449, 23.602], [1.8, 0.798, 21.585], [8.81, 6.053, 21.604], [8.803, 0.8, 21.585], [1.808, 8.769, 21.782], [8.763, 8.006, 18.714], [0.054, 3.194, 23.607], [5.305, 0.796, 21.584], [2.365, 9.327, 14.987], [3.556, 4.637, 22.078], [1.49, 10.361, 18.629], [0.053, 4.921, 20.022], [5.151, 5.711, 19.535], [3.558, 8.45, 23.601], [1.892, 5.652, 19.411], [2.904, 7.332, 15.528], [9.082, 6.191, 19.519], [6.592, 0.391, 15.354], [3.546, 4.575, 19.98], [5.307, 7.301, 23.181], [5.858, 7.515, 18.755], [3.443, 7.015, 19.72], [0.339, 1.533, 18.302], [7.053, 0.752, 23.541], [3.56, 6.006, 23.553], [2.741, 0.945, 17.288], [3.107, 3.395, 15.641], [0.309, 9.624, 16.966], [3.557, 9.885, 22.065], [7.199, 5.191, 19.736], [8.876, 5.384, 17.625], [7.058, 6.006, 23.559], [2.763, 8.804, 17.425], [8.808, 8.772, 21.791], [9.235, 0.897, 15.101], [8.927, 0.906, 19.45], [5.307, 3.521, 21.787], [0.065, 6.006, 23.562], [1.803, 2.047, 23.173], [6.476, 5.26, 16.124], [7.417, 3.982, 17.79], [6.296, 7.053, 15.304], [1.65, 4.243, 17.929], [0.058, 9.887, 22.067], [0.052, 0.752, 23.542], [8.81, 7.304, 23.187], [0.502, 10.14, 15.031], [7.056, 4.639, 22.084], [1.345, 1.525, 15.013], [3.554, 3.195, 23.602], [0.061, 8.45, 23.6], [2.731, 2.339, 13.752], [7.413, 2.452, 13.526], [1.851, 0.943, 12.537], [1.453, 2.567, 16.875], [8.207, 0.233, 17.483], [4.016, 10.283, 16.12], [9.825, 7.86, 16.854], [5.39, 4.189, 18.101], [2.217, 4.103, 12.986], [7.416, 7.035, 13.718], [0.158, 6.791, 13.986], [-0.078, 3.551, 15.836], [0.208, 5.118, 16.95], [9.975, 8.493, 14.753], [4.244, 1.242, 14.674], [2.174, 6.693, 13.599], [7.733, 2.625, 16.273], [0.448, 6.834, 18.415], [5.931, 1.193, 13.544], [9.231, 2.982, 14.231], [9.039, 4.98, 13.674], [4.413, 6.04, 14.832]]}, "run_times": ["melt and quench of 2 cells with the learned potential PET-MAD, 64 runs (166 atoms): 2,265 to 5,915 s each on 4 vCPUs (AMD EPYC, Intel Xeon).", "r²SCAN relaxation, 128 runs (166 atoms): 116 to 1,186 s each on 16 vCPUs (AMD EPYC, Intel Xeon).", "HSE06 single point, 4 runs (166 atoms): 663 to 795 s each on 16 vCPUs (AMD EPYC, Intel Xeon)."]}